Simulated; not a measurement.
{"formula": "Y2Pd2Al3", "space_group": "C2/m", "property": "Bader charges", "method": {"name": "r²SCAN, with Bader's analysis of the density", "program": "our DFT code", "known_error": "In our tests on over 100 crystals, our DFT code's and VASP's mean charges of an element differed by 0.01 e in the median, and by about 0.3 e at most, in perchlorates, where our DFT code's match a calculation with all the electrons."}, "notes": ["A Bader charge is not an oxidation state: in a salt it's usually smaller, and in an alloy it also counts how the atoms share the space.", "Our own script averages the atoms' charges, and gives any maximum of the density on a bond between two like atoms of a non-metal or metalloid to those atoms.", "Electrons between the atoms, as in an electride, count as an atom's unless the density has a maximum there."], "values": {"mean_charges_e": {"Y": 1.61, "Pd": -2.61, "Al": 0.67}, "mean_basin_volumes_Å3": {"Y": 16.3, "Pd": 29.3, "Al": 14.9}}, "structure": {"cell": {"a": 10.185, "b": 4.28, "c": 6.897, "beta": 115.26}, "sites": [["Y", "4i", 0.3538, 0, 0.2212], ["Pd", "4i", 0.3639, 0, 0.7792], ["Al", "2a", 0, 0, 0], ["Al", "4i", 0.1273, 0, 0.4384]], "relaxed_in": "r²SCAN", "starting_structure": "a calculated one from the Alexandria database"}, "ground_state": {"method": "r²SCAN", "program": "our DFT code", "energy_above_hull_meV_per_atom": 40, "magnetic_order": "none"}, "run_times": {"this_property": ["Our DFT code, r²SCAN single point with Bader charges (7 atoms, 672 k-points): 7 s on 16 vCPUs (AMD EPYC)."]}}